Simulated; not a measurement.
{"formula": "Mg2Pt3In", "space_group": "P-3m1", "property": "relaxed structure and formation energy", "method": {"name": "r²SCAN", "program": "our DFT code", "known_error": "On alloys and other crystals with few anions or none in our tests, it missed measured formation enthalpies by 0.05 eV per atom and volumes by 1.5% on average. Its competing phases and elements may have used any of our builds. Put on one zero, their energies agreed within 0.13 meV per atom in nine of ten, but about one magnetic run in fifty ended in another state."}, "notes": ["A learned potential took the relaxation's first steps, and DFT finished it. No distortion of lower symmetry was looked for, except any that an order of spins or orbitals brings, so the crystal may be unstable against one.", "The values with spin–orbit coupling rest on a further run, with no atom moved. All the others leave it out. In our tests on six compounds, our DFT code and VASP differed by 0.01 eV per atom on average in the coupling's effect on the formation energy.", "The hull is built from a list of measured and predicted phases of these elements, in the same method. Most of those were relaxed by a learned potential and then loosely by DFT, which in a few left the potential's cell as it was.", "In our tests the cohesive energies of 22 transition metals missed by 0.4 eV per atom on average, and a compound carries its elements' errors in proportion.", "The states at the Fermi level are averaged over about 0.1 eV.", "A label such as Pt1 counts that element's sites, in the structure's order.", "The formation energy is relative to hcp Mg, fcc Pt and tetragonal In."], "caution": "Some of these results are doubtful; see the notes after them.", "values": {"formation_energy_eV_per_atom": -0.774, "energy_above_hull_meV_per_atom": 42, "cohesive_energy_eV_per_atom": 4.58, "band_gap_eV": 0.0, "states_at_fermi_level_per_eV_per_atom": 0.37, "unenhanced_sommerfeld_coefficient_mJ_per_K2_per_mol_of_atoms": 0.86, "density_g_per_cm3": 12.72, "volume_Å3_per_atom": 16.29, "magnetic_order": "none", "formation_energy_with_spin_orbit_eV_per_atom": -0.729, "band_gap_with_spin_orbit_eV": 0.0, "states_at_fermi_level_with_spin_orbit_per_eV_per_atom": 0.37, "dimensions_of_bonding": 3, "is_polar": false, "nearest_neighbours_Å": {"Mg–Pt": 2.71, "Pt–In": 2.77}, "neighbours": {"Mg": "8 Pt (1 at 2.71, 6 at 2.76 and 1 at 2.82 Å), 3 Mg at 3.17 Å and 3 In at 3.20 Å", "Pt1": "6 Mg at 2.76 Å, 2 In at 2.77 Å and 6 Pt at 3.17 Å", "Pt2": "5 Mg (1 at 2.71, 3 at 2.76 and 1 at 2.82 Å), 3 In at 2.78 Å and 6 Pt (3 at 3.17 and 3 at 3.24 Å)", "In": "8 Pt (2 at 2.77 and 6 at 2.78 Å) and 6 Mg at 3.20 Å"}, "lowest_mixture_of_other_formulas": [{"formula": "MgPt", "space_group": "P4/mmm", "share_of_atoms": 0.667, "formation_energy_eV_per_atom": -0.912, "structure_is_by_analogy": true}, {"formula": "PtIn", "space_group": "P6_3/mmc", "share_of_atoms": 0.333, "formation_energy_eV_per_atom": -0.626, "structure_is_from": "OQMD"}], "energy_above_that_mixture_meV_per_atom": 42}, "structure": {"cell": {"a": 4.514, "c": 5.537}, "sites": [["Mg", "2d", "1/3", "2/3", 0.1633], ["Pt", "1a", 0, 0, 0], ["Pt", "2d", "1/3", "2/3", 0.6733], ["In", "1b", 0, 0, 0.5]], "relaxed_in": "r²SCAN", "before_relaxation": {"source": "a calculated one from the Alexandria database", "space_group": "P-3m1", "cell": {"a": 4.545, "c": 5.6}, "sites": [["Mg", "2d", "1/3", "2/3", 0.1653], ["Pt", "1a", 0, 0, 0], ["Pt", "2d", "1/3", "2/3", 0.6786], ["In", "1b", 0, 0, 0.5]]}}, "notes_on_the_results": {"notes": ["In a separate calculation of its elastic constants at 0 K, a strain lowered the structure's energy, so it came out mechanically unstable. These values are for it undistorted.", "Another structure of this formula, one from Alexandria in space group Cmmm, lies 35 meV per atom below the crystal. That structure has a formation energy of −0.809 eV per atom and 16.2 Å³ per atom, and is listed with 6 atoms in its primitive cell. On its own mesh of k-points, that structure's gap is zero in r²SCAN.", "No lower state came from starting with parallel spins."]}, "run_times": {"relaxation_and_ground_state": ["The learned potential PET-MAD, first guess at the structure, which DFT may not use (6 atoms): 11 s on 4 vCPUs (AMD EPYC).", "Our DFT code, r²SCAN single point, 5 runs (6 atoms): from 9 s (100 k-points, spin-polarised) to 18 s (448 k-points, spin-polarised, light settings) on 4 vCPUs (Intel Xeon), summing to 68 s.", "Our DFT code, r²SCAN relaxation (6 atoms, 448 k-points, 5 steps): 15 s on 4 vCPUs (Intel Xeon).", "Our DFT code, r²SCAN single point with band energies (6 atoms, 525 k-points, bands at 231 k-points): 19 s on 4 vCPUs (Intel Xeon).", "Our DFT code, r²SCAN single point with density of states (6 atoms, 243 k-points, 1,944-point k-mesh for the density of states): 21 s on 4 vCPUs (Intel Xeon).", "Our DFT code, r²SCAN+SOC single point with density of states (6 atoms, 243 k-points, 1,944-point k-mesh for the density of states): 12 s on 16 vCPUs (AMD EPYC).", "Together these used 12 vCPU-minutes."]}}